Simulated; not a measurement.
{"formula": "CaYCuS3", "space_group": "Cmcm", "property": "effective masses", "method": {"name": "r²SCAN without spin–orbit coupling or phonons, as the bare bands' conductivity masses, averaged over each edge's carriers at 300 K", "program": "The DFT code and BoltzTraP2 26.3.1", "known_error": "In our tests against HSE06 with spin–orbit coupling, r²SCAN's mean masses were 8% off for the electrons of 12 semiconductors and 13% off for the holes of nine, which were mostly too light."}, "notes": ["A carrier's mass is the harmonic mean over directions.", "The distance to the next band is the least at one k-point, among the states within 0.1 eV of the edge.", "Coordinates of k are in the reciprocal axes of the conventional cell.", "The remaining notes are on the crystal's structure and ground state.", "r²SCAN puts Cu's and Ag's filled d levels too high, so such a compound's gap is typically 0.6 to 1.1 eV too narrow, and can close."], "values": {"electron_mass_mₑ": 0.75, "electron_masses_by_direction_mₑ": {"along a": 0.41, "along c": 1.2, "along b": 1.4}, "electron_density_of_states_mass_mₑ": 0.91, "effective_density_of_conduction_states_at_300_K_per_cm3": 2.2e+19, "conduction_bottom_at": "zone-boundary point k = (0, 1, 0)", "distance_to_the_next_conduction_band_eV": 0.37, "hole_mass_mₑ": 1.3, "hole_masses_by_direction_mₑ": {"along a": 0.99, "along c": 1.0, "along b": 2.9}, "hole_density_of_states_mass_mₑ": 1.7, "effective_density_of_valence_states_at_300_K_per_cm3": 5.6e+19, "valence_top_at": "Γ", "distance_to_the_next_valence_band_eV": 0.0}, "structure": {"cell": {"a": 3.844, "b": 12.569, "c": 10.254}, "sites": [["Ca", "4c", 0, 0.246, 0.25], ["Y", "4a", 0, 0, 0], ["Cu", "4c", 0, 0.5231, 0.25], ["S", "4c", 0, 0.9144, 0.25], ["S", "8f", 0, 0.3599, 0.5764]], "relaxed_in": "r²SCAN", "starting_structure": "a calculated one, made by putting other elements into a structure from the Materials Project or the Crystallography Open Database and relaxing it with the learned potential PET-OMat"}, "ground_state": {"method": "r²SCAN", "program": "dft", "energy_above_hull_meV_per_atom": 0, "magnetic_order": "none"}, "run_times": {"this_property": ["r²SCAN single point with band energies, 2 runs (12 atoms, 48 k-points): 14 s (bands at 54 k-points) and 15 s (bands at 40 k-points) on 4 vCPUs (AMD EPYC).", "r²SCAN single point with band energies, 4 runs (12 atoms, 48 k-points): from 10 s (bands at 320 k-points) to 14 s (bands at 247 k-points) on 16 vCPUs (AMD EPYC), summing to 50 s.", "BoltzTraP2, band interpolation and Boltzmann transport (12 atoms, 6 bands, 441 irreducible k-points): 23 s on 4 vCPUs (Intel Xeon).", "Together these used 17 vCPU-minutes."]}}